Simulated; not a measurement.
{"formula": "Cs2Cu5Se4", "space_group": "Cmcm", "property": "Bader charges", "method": {"name": "r²SCAN, with Bader's analysis of the density", "program": "our DFT code", "known_error": "In our tests on over 100 crystals, our DFT code's and VASP's mean charges of an element differed by 0.01 e in the median, and by about 0.3 e at most, in perchlorates, where our DFT code's match a calculation with all the electrons."}, "notes": ["Sites are numbered by element in the order of the structure's list, and are given only where an element's atoms differ by 0.05 e or more.", "A Bader charge is not an oxidation state: in a salt it's usually smaller, and in an alloy it also counts how the atoms share the space.", "Our own script averages the atoms' charges, and gives any maximum of the density on a bond between two like atoms of a non-metal or metalloid to those atoms.", "Electrons between the atoms, as in an electride, count as an atom's unless the density has a maximum there."], "values": {"mean_charges_e": {"Cs": 0.78, "Cu": 0.35, "Se": -0.83}, "charges_of_unlike_sites_e": {"Cu1": 0.29, "Cu2": 0.4, "Cu3": 0.34, "Se1": -0.9, "Se2": -0.75, "Se3": -0.84}, "mean_basin_volumes_Å3": {"Cs": 35.4, "Cu": 13.8, "Se": 29.4}}, "structure": {"cell": {"a": 3.982, "b": 19.602, "c": 13.2}, "sites": [["Cs", "4a", 0, 0, 0], ["Cs", "4c", 0, 0.1399, 0.25], ["Cu", "4c", 0, 0.9132, 0.25], ["Cu", "8f", 0, 0.216, 0.5414], ["Cu", "8f", 0, 0.3496, 0.1586], ["Se", "4c", 0, 0.4778, 0.25], ["Se", "4c", 0, 0.7916, 0.25], ["Se", "8f", 0, 0.3418, 0.5196]], "relaxed_in": "r²SCAN", "starting_structure": "a calculated one from the Materials Project"}, "ground_state": {"method": "r²SCAN", "program": "our DFT code", "energy_above_hull_meV_per_atom": 12, "magnetic_order": "none"}, "notes_on_the_results": {"notes": ["The remaining notes are on the crystal's structure and ground state.", "The ground state's Fermi level lies about 0.4 eV below a gap of about 1.0 eV, with 2 holes between them for every 22 atoms."]}, "run_times": {"this_property": ["Our DFT code, r²SCAN single point with Bader charges (22 atoms, 180 k-points): 51 s on 16 vCPUs (AMD EPYC)."]}}